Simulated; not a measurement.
{"formula": "FeScO3", "space_group": "P6_3/mmc", "property": "relaxed structure and formation energy", "method": {"name": "r²SCAN+U (U = 2.5 eV on Fe)", "program": "dft", "known_error": "On oxides and halides with a U in our tests, it missed measured formation enthalpies by 0.03 eV per atom and volumes by 1% on average. Its competing phases and elements may have used any of our builds. Put on one zero, their energies agreed within 0.13 meV per atom in nine of ten, but about one magnetic run in fifty ended in another state."}, "notes": ["A learned potential took the relaxation's first steps, and DFT finished it. No distortion of lower symmetry was looked for, except any that an order of spins or orbitals brings, so the crystal may be unstable against one.", "The hull is built from a list of measured and predicted phases of these elements, in the same method. Most of those were relaxed by a learned potential and then loosely by DFT, which in a few left the potential's cell as it was.", "The energies of the metals with a U, and of O₂, F₂ and Cl₂, each have a shift that is fitted to measured formation enthalpies.", "A label such as O1 counts that element's sites, in the structure's order.", "The formation energy is relative to Fe's fitted energy, hcp Sc (ferromagnetic in r²SCAN, unlike the real metal; the moments lower that metal by about 40 meV per Sc atom) and O₂'s fitted energy.", "The relaxed crystal is itself among the listed phases, one from the Materials Project.", "Its gap is called direct or indirect in the zone of the magnetic cell, which is 4 times as large as the crystal's primitive cell and folds its bands.", "In our tests on oxides, the gap in r²SCAN with a U missed measured ones by 0.5 eV on average, and was about as often too wide as too narrow.", "r²SCAN+U can choose the wrong magnetic order, or give one to a crystal that really has none."], "caution": "Some of these results are doubtful; see the notes after them.", "structure": {"cell": {"a": 3.309, "c": 11.898}, "sites": [["Fe", "2c", "1/3", "2/3", 0.25], ["Sc", "2a", 0, 0, 0], ["O", "2b", 0, 0, 0.25], ["O", "4f", "1/3", "2/3", 0.0823]], "relaxed_in": "r²SCAN+U (U = 2.5 eV on Fe)", "before_relaxation": {"source": "a calculated one from the Alexandria database", "space_group": "P6_3/mmc", "cell": {"a": 3.362, "c": 11.942}, "sites": [["Fe", "2c", "1/3", "2/3", 0.25], ["Sc", "2a", 0, 0, 0], ["O", "2b", 0, 0, 0.25], ["O", "4f", "1/3", "2/3", 0.0817]]}}, "values": {"formation_energy_eV_per_atom": -2.792, "energy_above_hull_meV_per_atom": 33, "band_gap_eV": 2.0, "gap_is_direct": false, "least_direct_gap_eV": 2.13, "density_g_per_cm3": 4.38, "volume_Å3_per_atom": 11.29, "magnetic_order": "antiferromagnetic", "kind_of_order_is_decided_in_this_method": true, "net_moment_μB_per_formula_unit": 0.0, "dimensions_of_bonding": 3, "is_polar": false, "nearest_neighbours_Å": {"Fe–O": 1.91, "Sc–O": 2.15}, "neighbours": {"Fe": "5 O (3 at 1.91 and 2 at 2.00 Å) [FeO₅ trigonal bipyramid]", "Sc": "6 O at 2.15 Å [ScO₆ octahedron, angles 79 to 101°]", "O1": "3 Fe at 1.91 Å", "O2": "1 Fe at 2.00 Å and 3 Sc at 2.15 Å"}, "shortest_distances_of_other_pairs_Å": {"Fe–Fe": 3.31, "Sc–Sc": 3.31, "Fe–Sc": 3.54}, "lowest_mixture_of_other_formulas": [{"formula": "Fe2O3", "space_group": "R-3c", "share_of_atoms": 0.5, "formation_energy_eV_per_atom": -1.703, "structure_is_from": "the Materials Project"}, {"formula": "Sc2O3", "space_group": "Ia-3", "share_of_atoms": 0.5, "formation_energy_eV_per_atom": -3.946, "structure_is_from": "the Materials Project"}], "energy_above_that_mixture_meV_per_atom": 33}, "notes_on_the_results": {"notes": ["Through its 5 O, Fe shares corners with 6 Fe (Fe–O–Fe 120°) and 6 Sc. Through its 6 O, Sc shares edges with 6 Sc, and corners with 6 Fe.", "Another structure of this formula, one from the Materials Project in space group P6_3cm, lies 10 meV per atom below the crystal. That structure has a formation energy of −2.802 eV per atom and 11.1 Å³ per atom, and is listed with 30 atoms in its primitive cell. On its own mesh of k-points, that structure's gap is 2.0 eV in r²SCAN+U (a full calculation may find another magnetic order, and a gap that differs by about 1 eV).", "A non-collinear magnetic order, of which none was calculated, is likely to be lower.", "In its magnetic order, a distortion shifts atoms by up to 0.02 Å, which is averaged out in the structure that is given. Before that averaging, Fe has 5 O (1 at 1.89, 2 at 1.92 and 2 at 2.00 Å).", "Occupations of the d shells' natural orbitals, out of 1 for each spin, with U = 2.5 eV on Fe: Fe, majority 1.00 × 2, 0.99 × 2, 0.98 and minority 0.28, 0.18 × 2, 0.10 × 2."]}, "run_times": {"relaxation_and_ground_state": ["The learned potential PET-OMat, first guess at the structure, which DFT may not use (10 atoms): 10 s on 4 vCPUs (AMD EPYC).", "r²SCAN+U single point, 10 runs (spin-polarised): from 7 s (10 atoms, 98 k-points, light settings) to 20 s (20 atoms, 48 k-points, light settings) on 4 vCPUs (AMD EPYC), summing to 2.1 min.", "r²SCAN+U single point, 5 runs (spin-polarised): from 13 s (40 atoms, 24 k-points, light settings) to 56 s (40 atoms, 144 k-points) on 16 vCPUs (AMD EPYC), summing to 2.1 min.", "r²SCAN+U relaxation (10 atoms, 98 k-points, spin-polarised, 5 steps): 14 s on 4 vCPUs (AMD EPYC).", "r²SCAN+U relaxation, 4 runs (spin-polarised): from 16 s (20 atoms, 40 k-points, 5 steps) to 50 s (40 atoms, 48 k-points, 7 steps) on 16 vCPUs (AMD EPYC), summing to 2.0 min.", "r²SCAN+U single point (10 atoms, 98 k-points, light settings): 5 s on 4 vCPUs (AMD EPYC).", "r²SCAN+U single point with band energies, 2 runs (40 atoms, 144 k-points, spin-polarised): 66 s (bands at 23 k-points) and 78 s (bands at 61 k-points) on 16 vCPUs (AMD EPYC).", "Together these used 1.9 vCPU-hours."]}}